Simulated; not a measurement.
{"reaction": "[Au(H₂O)₂]⁺ + I⁻ ⇌ [AuI(H₂O)] + H₂O", "what": "Binding of I⁻, to give Au(I) with 1 × iodide, at a net charge of 0", "ligand": {"name": "iodide", "as_a_neutral_molecule": "HI", "SMILES_without_its_movable_protons,_and_with_its_donors_numbered": "[I-:1]"}, "about": "An equilibrium in water at 25 °C and infinite dilution, of the sort that decides what wet etches, cleans and polishes dissolve and keep in solution. A complex here has one central atom, and is given in its lowest form found, with whatever number of bound waters that has. Ions and ligands are crossed to fill series, so many of these species would really precipitate, polymerise or react further, or form too slowly to be seen, and none of that is considered.", "series": ["Binding of I⁻, to give M(I) with 1 × iodide, at a net charge of 0", "Binding of L, with a charge of −1, to give Au(I) with 1 × L, at a net charge of 0", "Binding of I⁻, to give Au(I) with n × iodide, at a net charge of +1 − n"], "method": {"solvent": "There are two models of the water, both inside a continuum. The fuller one gives each solute 12 explicit outer waters, beyond any that are bound to its centre. The other has no outer waters. The continuum has no hydrogen bonds, and hydrates small or highly charged ions too weakly, so without outer waters a reaction that neutralises charge is often too favourable by many powers of ten.", "structures": "The learned potential OrbMol-v2, with a cheap continuum and corrections from DFT, searched the number of bound waters, the donors, the protons' places, the shape and the conformation. The lowest forms were then relaxed in B3LYP-D4 by PySCF, in C-PCM water with SMD's radii, with def2-SVP on H to F, def2-TZVP on heavier atoms (less the main groups' f functions), and diffuse functions on N, chalcogens and halogens. They were ranked by their free energy in ωB97M-V, the main method, less 8 kJ/mol for each bound water, which is our estimate of its gain from outer waters. The lowest was given outer waters, as were any close second and any likely form with one or two more bound waters, which may last only among outer ones. The lowest of those was then taken, by that method and the potential's vibrations, or by DFT's own where those were in doubt. It's used in every method. The model with no outer waters uses the form from which that cluster was begun, which needn't be its own lowest. Except under its clusters, a species is described below as it is with no outer waters.", "outer_waters": "The learned potential searched about 250 arrangements of the outer waters on that form, and B3LYP-D4 relaxed the whole of the likeliest cluster in which the solute keeps its protons and ligands. Its vibrations are from one-sided differences of DFT's forces, less the potential's estimate of their anharmonic error. A solute X has the chemical potential of X(H₂O)₁₂, less that of (H₂O)₁₂ at a twelfth of the liquid's concentration. One minimum so stands for the liquid's many arrangements. Bound waters may come off as it relaxes, which leaves more than 12 outer ones, and those further ones are subtracted at water's own chemical potential. The solute's conformation isn't searched again among the waters, so it may keep an inner hydrogen bond that they would really open. A free ligand, or an ion with only water's ligands, usually has the mean of two or three independent searches. Any CCSD(T) value with outer waters is ωB97M-V's, plus what CCSD(T) changes in the reaction without them, in which each proton is for this counted as H₃O⁺ less H₂O. There is none if a species has another form among the waters.", "free_energies": "All methods share the terms for nuclear motion: a rigid rotor with B3LYP-D4's unscaled harmonic vibrations, from differences of its forces, with Grimme's free-rotor entropy for modes under about 100 cm⁻¹. Small imaginary wavenumbers, which waters' nearly free turns often give, count as real. The terms include the spin's multiplicity and the symmetry number, which for a complex and its clusters is that of its donors on the nearest ideal polyhedron, halved if it's chiral and its ligand isn't. A linear complex has the whole molecule's, if that is larger. Other forms, conformers and orbital degeneracy aren't counted. Solutes are at 1 mol/L, and water is the pure liquid.", "energies": "Final energies are single points by PySCF, in the def2-TZVPD basis with density fitting, in SMD's continuum of water at 25 °C, with SMD18's radii for Br and I and at least 2 Å for each metal. Elements past Kr have def2's scalar-relativistic core potentials, and there is no other relativity, no spin–orbit coupling and no counterpoise correction. The second continuum is C-PCM, with 1.2 times the van der Waals radii (1.32 Å for H, and at least 2.4 Å for metals) and no surface tensions. The values in a vacuum are on the same structures. There most ions with two or more negative charges don't bind their last electrons, which only the basis holds in. CCSD(T) is a composite estimate of its basis limit in a vacuum, with ωB97M-V's solvation energy added: Hartree–Fock in quadruple zeta, MP2's correlation extrapolated from triple and quadruple zeta (both by PySCF), and Psi4's DLPNO-CCSD(T) less its local MP2 in triple zeta, with its normal cut-offs, but for a tight one on pairs and looser ones on triples. The bases are jun-cc-pV(n+d)Z for H, B to F and Al to Cl, cc-pwCVnZ for the d block, and aug-cc-pwCVnZ less its highest diffuse shell for the heavier p block, with core potentials from Cu on. The d block's outer cores and the heavier p block's d shells are correlated, and other cores are frozen. On 14 small reactions of ours, the local approximation was 0.014 eV (0.6% of their mean size) from canonical CCSD(T) on average, and at most 0.04 eV (3%), and bound every complex a little too weakly.", "water": "With outer waters, a water molecule's chemical potential is the step from (H₂O)₁₂ to (H₂O)₁₃, by the means of about 16 searches of each. Without them, it's that of one molecule in the continuum, at 55.34 mol/L.", "properties": "Charges, spins and Wiberg's bond orders are of ωB97M-V's orbitals in SMD, in intrinsic atomic orbitals that are built on the free atoms' Hartree–Fock orbitals. The frontier levels are that calculation's too, where the lowest empty one is often a diffuse state, and the dipole is about the centre of mass.", "tests": "Of 464 species that were searched again with twice the starts, 13 came out over 14 kJ/mol lower with outer waters, which is 2.5 powers of ten in a constant, and 13 as much higher. The largest fall was 25 kJ/mol. Of 925 searches of outer waters on ions that had several, 1 ended over 25 kJ/mol above their middle one, or the lower of two. Such a stray is left out, but wouldn't be noticed in a complex with a ligand, which nearly always has only one. In 189 reactions with no outer waters, ωB97M-V/def2-QZVPPD was 2.9 kJ/mol from the main method on average (4.2% of their free energies' mean size). In 189 reactions with no outer waters, ωB97M-V by Psi4 was 0.9 kJ/mol from the main method on average (1.3% of their free energies' mean size).", "runs": "The runs below include those on rival forms, whose warnings needn't apply to the forms that are used."}, "results": [{"model": "with 12 outer waters", "equation": "[Au(H₂O)₂]⁺ + I⁻ ⇌ [AuI(H₂O)] + H₂O", "known_error": "Against 553 binding constants that were measured, or follow from measured constants, ωB97M-V's values with 12 outer waters were 2.5 powers of ten off on average (50% of their mean size), with a mean error of +1.8. The other methods' average misses were: PBE0-D3(BJ) 3.3, r²SCAN-D4 2.9, CCSD(T) 2.5 (on 131). Between like-charged cases that differ only in the ion or the ligand, the 2741 changes were off by 67% of their measured mean size, and 92% of the 1754 of a power of ten or more had the right sign. Within one oxidation state, the 2708 changes were off by 67% of their measured mean size, and 92% of the 1736 of a power of ten or more had the right sign. The check of ωB97M-V, whose marks were 2 powers of ten, 50% and 85%, was missed. For the 270 with a ligand that we class, like this one, as binding by one donor, the mean error was +0.3, with a standard deviation of 1.9. For the 47 with this case's charges, the mean error was +0.0, with a standard deviation of 2.1. For the 4 with this ligand, the mean error was −0.8. Too few have this ion to give an error for those.", "scatter": "Independent searches of one solute's outer waters scatter by about 6 kJ/mol, which here is a standard deviation of about 1.3 in the value.", "log₁₀ K of binding": {"ωB97M-V": 11.3, "PBE0-D3(BJ)": 10.8, "r²SCAN-D4": 10.3, "CCSD(T)": 13.6}, "agreement": "The 4 methods agree in sign, and span 3.3, or 29% of ωB97M-V's value. They share the structures and the model of the water, whose errors aren't in that spread."}, {"model": "with no outer waters", "equation": "[Au(H₂O)₂]⁺ + I⁻ ⇌ [AuI(H₂O)] + H₂O", "known_error": "Against 553 binding constants that were measured, or follow from measured constants, ωB97M-V's values with no outer waters were 9.3 powers of ten off on average (185% of their mean size), with a mean error of +9.3. The other methods' average misses were: PBE0-D3(BJ) 10.0, r²SCAN-D4 10.1, LC-ωPBE-D3(BJ) 10.4, CCSD(T) 9.1 (on 188). Between like-charged cases that differ only in the ion or the ligand, the 2741 changes were off by 121% of their measured mean size, and 93% of the 1754 of a power of ten or more had the right sign. Within one oxidation state, the 2708 changes were off by 120% of their measured mean size, and 93% of the 1736 of a power of ten or more had the right sign. The check of ωB97M-V, whose marks were 2 powers of ten, 50% and 85%, was missed. For the 270 with a ligand that we class, like this one, as binding by one donor, the mean error was +6.9, with a standard deviation of 5.1. For the 47 with this case's charges, the mean error was +7.4, with a standard deviation of 4.2. For the 4 with this ligand, the mean error was +4.8. Too few have this ion to give an error for those.", "log₁₀ K of binding": {"ωB97M-V": 19.1, "PBE0-D3(BJ)": 20.7, "r²SCAN-D4": 20.1, "LC-ωPBE-D3(BJ)": 19.2, "CCSD(T)": 21.5}, "agreement": "The 5 methods agree in sign, and span 2.4, or 13% of ωB97M-V's value. They share the structures and the model of the water, whose errors aren't in that spread.", "in_another_continuum": {"ωB97M-V in C-PCM": 19.1}}], "free_energy's_parts_kJ_per_mol": {"ωB97M-V energy in a vacuum": -536.8, "ωB97M-V SMD solvation": 436.6, "B3LYP-D4 nuclear motion, with spin and symmetry": -8.8, "total with no outer waters": -108.9, "ωB97M-V change to the model with outer waters": 44.7, "total with 12 outer waters": -64.3}, "species": [{"species": "[Au(H₂O)₂]⁺", "spin": "singlet", "coordination_number": 2, "shape": "linear", "bonds_to_the_centre": [{"donor": "H₂O", "B3LYP-D4_lengths_Å": [2.071, 2.071], "ωB97M-V_bond_orders": [0.32, 0.32]}], "ωB97M-V_charges_e": {"Au": 0.61, "H₂O, on average": 0.2}, "most_positive_proton": {"on": "O", "ωB97M-V_charge_e": 0.456, "B3LYP-D4_bond_length_Å": 0.975}, "ωB97M-V_levels_eV": {"highest filled": -10.307, "lowest empty": 0.31}, "ωB97M-V_dipole_D": 3.7, "ωB97M-V_SMD_solvation_energy_kJ_per_mol": -307.2, "CCSD_T1_diagnostic": 0.0131, "B3LYP-D4_zero_point_energy_kJ_per_mol": 132.3, "B3LYP-D4_symmetric_stretch_of_the_bonds_to_the_centre_cm⁻¹": 413, "symmetry_number": 2, "searched": {"relaxations by the learned potential": 264, "constitutions ranked by DFT": 5, "forms that DFT began to relax": 6}, "its_clusters_with_outer_waters": [{"hydrogen_bonds_given_to_the_outer_waters": 4, "hydrogen_bonds_taken_from_them": 1, "ωB97M-V_charge_on_them_e": 0.39, "B3LYP-D4_bonds_to_the_centre_Å": {"H₂O": [2.047, 2.049]}, "ωB97M-V_chemical_potential_less_that_with_no_outer_waters_kJ_per_mol": -19.6}, {"hydrogen_bonds_given_to_the_outer_waters": 4, "hydrogen_bonds_taken_from_them": 0, "ωB97M-V_charge_on_them_e": 0.42, "B3LYP-D4_bonds_to_the_centre_Å": {"H₂O": [2.046, 2.055]}, "ωB97M-V_chemical_potential_less_that_with_no_outer_waters_kJ_per_mol": -24.2}, {"hydrogen_bonds_given_to_the_outer_waters": 4, "hydrogen_bonds_taken_from_them": 0, "ωB97M-V_charge_on_them_e": 0.4, "B3LYP-D4_bonds_to_the_centre_Å": {"H₂O": [2.044, 2.048]}, "ωB97M-V_chemical_potential_less_that_with_no_outer_waters_kJ_per_mol": -22.8}]}, {"species": "I⁻", "spin": "singlet", "ωB97M-V_most_negative_donor's_charge_e": -1.0, "ωB97M-V_levels_eV": {"highest filled": -8.031, "lowest empty": 1.075}, "ωB97M-V_dipole_D": 0.0, "ωB97M-V_SMD_solvation_energy_kJ_per_mol": -234.9, "CCSD_T1_diagnostic": 0.0065, "B3LYP-D4_zero_point_energy_kJ_per_mol": 0.0, "symmetry_number": 1, "its_clusters_with_outer_waters": [{"hydrogen_bonds_given_to_the_outer_waters": 0, "hydrogen_bonds_taken_from_them": 4, "ωB97M-V_charge_on_them_e": -0.2, "ωB97M-V_chemical_potential_less_that_with_no_outer_waters_kJ_per_mol": -5.4}, {"hydrogen_bonds_given_to_the_outer_waters": 0, "hydrogen_bonds_taken_from_them": 5, "ωB97M-V_charge_on_them_e": -0.24, "ωB97M-V_chemical_potential_less_that_with_no_outer_waters_kJ_per_mol": -13.8}, {"hydrogen_bonds_given_to_the_outer_waters": 0, "hydrogen_bonds_taken_from_them": 4, "ωB97M-V_charge_on_them_e": -0.22, "ωB97M-V_chemical_potential_less_that_with_no_outer_waters_kJ_per_mol": -7.8}]}, {"species": "[AuI(H₂O)]", "spin": "singlet", "coordination_number": 2, "shape": "linear", "opposite_each_other": ["H₂O and I"], "bonds_to_the_centre": [{"donor": "I", "B3LYP-D4_lengths_Å": [2.568], "ωB97M-V_bond_orders": [0.63]}, {"donor": "H₂O", "B3LYP-D4_lengths_Å": [2.159], "ωB97M-V_bond_orders": [0.22]}], "ωB97M-V_charges_e": {"Au": 0.4, "I": -0.55, "H₂O": 0.15}, "most_positive_proton": {"on": "O", "ωB97M-V_charge_e": 0.448, "B3LYP-D4_bond_length_Å": 0.974}, "ωB97M-V_levels_eV": {"highest filled": -8.926, "lowest empty": 0.386}, "ωB97M-V_dipole_D": 10.41, "ωB97M-V_SMD_solvation_energy_kJ_per_mol": -74.7, "CCSD_T1_diagnostic": 0.0133, "B3LYP-D4_zero_point_energy_kJ_per_mol": 66.1, "symmetry_number": 1, "searched": {"relaxations by the learned potential": 264, "constitutions ranked by DFT": 5, "forms that DFT began to relax": 6}, "B3LYP-D4_harmonic_wavenumbers_cm⁻¹": "92 94 187 361 539 685 1582 3719 3790", "B3LYP-D4_atoms_Å": "Au 0.000 0.000 0.000; I 0.770 -1.482 -1.951; O -0.695 1.238 1.627; H -0.418 0.890 2.493; H -0.331 2.141 1.583", "its_clusters_with_outer_waters": [{"hydrogen_bonds_given_to_the_outer_waters": 2, "hydrogen_bonds_taken_from_them": 1, "ωB97M-V_charge_on_them_e": 0.14, "B3LYP-D4_bonds_to_the_centre_Å": {"I": [2.579], "H₂O": [2.128]}, "ωB97M-V_chemical_potential_less_that_with_no_outer_waters_kJ_per_mol": 4.5}], "the_first_cluster's_B3LYP-D4_atoms_Å": "Au 0.000 0.000 0.000; I 1.404 -0.108 -2.161; O -1.170 0.092 1.775; H -1.193 -0.821 2.183; H -0.675 0.637 2.449; O -1.984 -4.588 3.628; H -1.461 -5.113 2.979; H -2.918 -4.636 3.321; O -0.271 -5.835 1.803; H 0.163 -5.020 1.455; H -0.705 -6.236 1.035; O 2.783 -2.132 6.425; H 3.444 -2.458 5.764; H 3.258 -1.477 6.958; O -0.826 -2.243 2.953; H -1.312 -3.043 3.286; H -0.168 -1.971 3.635; O 2.182 2.317 1.767; H 1.627 2.534 1.002; H 1.547 1.981 2.444; O 3.700 0.212 0.852; H 3.346 0.064 -0.042; H 3.168 0.974 1.195; O 0.389 1.285 3.590; H 0.038 1.825 4.314; H 0.739 0.448 4.002; O 0.849 -3.369 1.138; H 0.660 -3.037 0.246; H 0.197 -2.908 1.730; O 2.930 -1.948 2.340; H 3.213 -1.186 1.774; H 2.284 -2.470 1.811; O -4.668 -4.639 2.852; H -4.835 -4.058 2.093; H -4.960 -5.515 2.553; O 1.257 -1.134 4.348; H 1.894 -1.379 3.629; H 1.708 -1.409 5.180; O 4.440 -2.956 4.392; H 3.935 -2.658 3.596; H 4.519 -3.917 4.299"}], "run_times": ["a search by a learned potential (OrbMol-v2, with a cheap continuum), with single points by B3LYP-D4 in C-PCM water in PySCF, 3 runs (3 to 7 atoms): 18 to 46 s each on 8 vCPUs (AMD EPYC).", "relaxation of the likeliest forms by B3LYP-D4 in C-PCM water, in PySCF, 5 runs (3 to 10 atoms): 17 to 113 s each on 4 vCPUs (AMD EPYC).", "a search by a learned potential (OrbMol-v2, with a cheap continuum), with single points and forces by B3LYP-D4 in C-PCM water in PySCF, 2 runs (8 to 10 atoms): 58 to 76 s each on 8 vCPUs (AMD EPYC).", "vibrations by B3LYP-D4 in C-PCM water, in PySCF, 3 runs (3 to 7 atoms): 5 to 59 s each on 4 vCPUs (AMD EPYC).", "def2-TZVPD single points in PySCF, in four functionals in SMD water, and in ωB97M-V also in C-PCM and a vacuum, 5 runs (1 to 7 atoms): 9 to 86 s each on 4 vCPUs (AMD EPYC, Intel Xeon).", "a search for forms with more bound waters by a learned potential (OrbMol-v2, with a cheap continuum), with single points by B3LYP-D4 in C-PCM water in PySCF, 2 runs (8 to 10 atoms): 20 to 23 s each on 8 vCPUs (AMD EPYC, Intel Xeon).", "a search of outer waters by a learned potential (OrbMol-v2, with a cheap continuum), 7 runs (37 to 43 atoms): 345 to 738 s each on 32 vCPUs (AMD EPYC, Intel Xeon).", "relaxation with outer waters by B3LYP-D4 in C-PCM water, in PySCF, 7 runs (37 to 43 atoms): 264 to 478 s each on 16 vCPUs (AMD EPYC, Intel Xeon).", "vibrations with outer waters by B3LYP-D4 in C-PCM water, in PySCF, 7 runs (37 to 43 atoms): 628 to 1,275 s each on 32 vCPUs (AMD EPYC, Intel Xeon).", "def2-TZVPD single points in PySCF, in three functionals in SMD water, 6 runs (37 to 43 atoms): 615 to 1,358 s each on 8 vCPUs (AMD EPYC, Intel Xeon).", "single point by B3LYP-D4 in C-PCM water, in PySCF (1 atoms): 11 s on 4 vCPUs (Intel Xeon).", "def2-TZVPD single points in PySCF, in three functionals in SMD water (41 atoms): 559 s on 16 vCPUs (Intel Xeon)."]}